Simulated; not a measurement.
{"formula": "Rb2TmTe3O12", "space_group": "R-3m", "property": "band gap", "method": {"name": "HSE06, without phonons or spin–orbit coupling", "program": "our DFT code", "known_error": "In our tests HSE06 and r²SCAN disagreed on which magnets are half-metals, as on Co₂MnSi and Co₂FeSi, and we have no test of one spin's gap against measurement."}, "notes": ["HSE06 exaggerates a metal's splitting of the spins, and can make a half-metal of one that really has no such gap, or no moments.", "The calculation keeps the crystal's symmetry, so it could miss a gap that needs orbitals or charges to order, or atoms to pair.", "The remaining notes are on the crystal's structure and ground state.", "Tm is calculated as trivalent, with its 4f electrons held in the core, so their moment and levels are left out. Its PAW file is pslibrary's, regenerated with an added f projector that was set by agreement with VASP.", "Without a U, r²SCAN can turn an insulating oxide or halide with moments into a metal.", "The ground state's values with spin–orbit coupling are our DFT code's without it, plus the changes that VASP finds in r²SCAN, since our DFT code can't add it with our PAW files that hold 4f electrons in the core.", "r²SCAN can give a metal moments that are too large, or that the real one lacks, and can choose the wrong order."], "caution": "The crystal's structure or ground state is in some doubt; see the notes after the results.", "structure": {"cell": {"a": 7.305, "c": 18.411}, "sites": [["Rb", "6c", 0, 0, 0.3775], ["Tm", "3a", 0, 0, 0], ["Te", "9d", 0.5, 0, 0.5], ["O", "18h", 0.1316, 0.8684, 0.1827], ["O", "18h", 0.1426, 0.8574, 0.9329]], "relaxed_in": "r²SCAN", "starting_structure": "a calculated one from the Alexandria database"}, "values": {"band_gap_eV": 0.0, "gap_of_one_spin_eV": 3.71, "sizes_of_the_largest_moments_within_atomic_spheres_μB": {"O": 0.1}}, "ground_state": {"method": "r²SCAN", "program": "our DFT code", "energy_above_hull_meV_per_atom": 22, "band_gap_eV": 0.0, "band_gap_with_spin_orbit_eV": 0.0, "magnetic_order_without_4f_moments": "ferromagnetic", "kind_of_order_is_decided_in_this_method": false}, "notes_on_the_results": {"notes": ["It is a half-metal in HSE06: the majority spin has a gap of 3.71 eV, with the Fermi level about 0.5 eV above the gap's lower edge.", "In r²SCAN it is a half-metal too.", "The remaining notes are on the crystal's structure and ground state.", "The magnetic order is undecided, since the lowest states are too close to rank with confidence.", "The ground state's Fermi level lies about 0.2 eV below a gap of about 2.3 eV, with 1 hole between them for every 18 atoms."]}, "run_times": {"this_property": ["Our DFT code, HSE06 single point with band energies (18 atoms, 4×4×4 k-mesh, bands at 2 k-points, spin-polarised): 2.8 min on 16 vCPUs (AMD EPYC)."]}}